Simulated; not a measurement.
{"step": "MoH2(EtCp)2* + H* → MoH2(EtCp)* + EtCpH*", "abbreviations": {"EtCpH": "1-ethylcyclopentadiene, C7H10", "EtCp": "ethylcyclopentadienyl, C7H9"}, "face": "Mo(110)", "about": "Part of a network of reactions for the thermal atomic layer deposition of Mo on itself. The slab was cut from the crystal at rev-vdW-DF2's lattice (a = 3.149 Å), and is 6.7 Å thick, with its lowest 50% of atoms held. In rev-vdW-DF2's tests of this slab with Cl, CO and an adatom, a finer k-mesh than the energies' moved an energy of adsorption by up to 0.03 eV (1.5%), a wider cell (where the site was the same) by 0.02 eV (0.8%), and more held layers by 0.02 eV (0.9%), where the percentages are of those energies' mean size. ", "method": "Plane-wave PAW DFT in our DFT code. rev-vdW-DF2 made the structures and vibrations, from starts that learned potentials proposed, and r²SCAN+rVV10, optB88-vdW and RPBE are single points on those structures. optB88-vdW is close kin to rev-vdW-DF2, so their agreement shows little, and RPBE has no dispersion, so it binds large fragments too weakly. A star marks what is adsorbed. Each fragment is alone in its cell on a clean face, where a film that grows is crowded and rough. Energies are electronic, with no zero-point energy unless they say so. The slab is Mo100, with its lowest 50 atoms held, in a cell of 1.75 nm² by 25 Å, with a dipole correction. Its k-mesh is 2×2 shifted for structures and 3×3 for energies, which are extrapolated from a Gaussian smearing of 0.2 eV. Each energy had a search for lower electronic states. rev-vdW-DF2's also tested for a magnet, and the other methods have spin only where it found one. Wavenumbers are with the slab held still, so by the reduced mass the stretch of a bond to one of its atoms is too low, by up to about half where that atom is much the lighter. Reactants and products are each at their lowest found, and apart, from runs that aren't among those timed here. For a metal complex that any cycle doses, a whole silane, H2, O2, O3 and N2O, that is only among the forms in which it lands from the gas. Atoms count as bonded within 1.22 times the sum of their covalent radii plus 0.1 Å, and hollows of different stacking aren't told apart.", "search": "The learned potential PET-MAD began 64 scans, and refined the lowest. Another learned potential climbed from 32 copies of the lowest tops. DFT tried 1 of the lowest paths, and a lower one may exist. Moves between sites and conformers are taken to be faster than the step. One calculator jumped between all these structures, which is the likely cause of any warning on its trajectory's energy.", "known_errors": ["Against 15 barriers of small molecules on Ru, Rh, Ir and NiAl, derived from measurements (three are those of functionals that match molecular beams, one of them RPBE), the mean absolute error was 0.41 eV (46% of the mean size) in rev-vdW-DF2, 0.50 (55%) in r²SCAN+rVV10, 0.35 (39%) in optB88-vdW and 0.16 (18%) in RPBE. On average rev-vdW-DF2 put the 7 from the gas 0.56 eV (77%) too low, the 5 splittings on the surface 0.29 eV (31%) too low and the 3 recombinations 0.28 eV (22%) too high. In rev-vdW-DF2, 29 differences between them of over 0.2 eV (0.87 on average) were 58% off, and 86% had the right sign. So rev-vdW-DF2 missed our pass mark (0.2 eV and 25%, with differences under 50% off and 85% right in sign). RPBE met it. Trends between faces are barely tested. No measured case had a halogen, a precursor or a large ligand, or was on Mo or a silicide.", "In all 26 whole reactions that were checked against tabulated enthalpies (of metal halides, carbonyls and RuO₄), all four methods put the way from the gaseous precursor to the film too far uphill, by a mean 1.6 to 1.9 eV a molecule (47% to 57% of the mean size). Their spread doesn't show this error, and how it's shared among the steps is unknown.", "A random 162 steps were searched again on PET-MAD alone, about three times as hard and from another seed. In rev-vdW-DF2 its top was over 0.1 eV lower (about 14% of a typical barrier) in 24, and that much higher in 11. Only 10 of the lower ones were converged saddles that lead to the products, and those were at most 0.5 eV lower.", "As a test of the program alone, VASP made r²SCAN+rVV10 single points on the same structures for 1099 steps of smaller fragments without spin. Its barriers differed from our DFT code's by a mean 0.004 eV (0.6% of their mean size), and by at most 0.03."], "outcome": "On the lowest proposed path DFT couldn't converge this step's saddle, so the barrier is only an estimate, which may be too high or too low. The top is no stationary point: DFT relaxed it with its reacting coordinates held where PET-MAD's path was highest, and with springs on any other bond within the adsorbate that was about to part. Its distances from the slab were held too, as a first relaxation slid away from that point or was otherwise unsound. ", "reaction_energy_eV": {"rev-vdW-DF2": 0.32, "r²SCAN+rVV10": 0.3, "optB88-vdW": 0.2, "RPBE": 0.12, "range": "0.20 eV, 85% of their mean size (0.12 eV without RPBE)", "signs": "agree"}, "in_rev-vdW-DF2": {"apart": {"MoH2(EtCp)2*": "Mo to 4 Mo; C to 1 Mo (×3); C to 3 Mo; C to 2 Mo (×2); H to 1 Mo (×2)", "H*": "H to 3 Mo", "MoH2(EtCp)*": "Mo to 4 Mo; H to 2 Mo (×2)", "EtCpH*": "C to 1 Mo (×3); C to 2 Mo (×2); H to 1 Mo"}, "at_the_top": {"bonds_to_the_slab_Å": {"Mo1–Mo(s)": [2.54, 2.58, 3.06], "C9–Mo(s)": [2.27], "C10–Mo(s)": [2.32, 2.42], "H11–Mo(s)": [2.13], "C28–Mo(s)": [2.45], "H29–Mo(s)": [2.06], "H34–Mo(s)": [1.88], "H35–Mo(s)": [1.88], "H36–Mo(s)": [1.88, 1.99, 2.06]}, "own_bonds_Å": {"C2–C6": 1.53, "C6–C9": 1.53, "C9–C10": 1.51, "C10–C12": 1.44, "C12–C14": 1.38, "Mo1–C16": 2.62, "C9–C16": 1.49, "C14–C16": 1.43, "C18–C22": 1.53, "Mo1–C25": 2.44, "C22–C25": 1.51, "Mo1–C26": 2.33, "C25–C26": 1.43, "Mo1–C28": 2.25, "C26–C28": 1.45, "C28–H29": 1.15, "Mo1–C30": 2.36, "C28–C30": 1.44, "Mo1–C32": 2.45, "C25–C32": 1.43, "C30–C32": 1.42, "Mo1–H34": 1.88, "Mo1–H35": 1.86}, "bader_charge_e": -1.58, "bader_charges_e": {"Mo1": 0.83, "C2": 0.03, "C6": 0.02, "C9": -0.26, "C10": -0.32, "C12": -0.05, "C14": -0.06, "C16": -0.18, "C18": 0.03, "C22": 0.07, "C25": -0.09, "C26": -0.14, "C28": -0.29, "C30": -0.12, "C32": -0.12}, "work_function_eV": {"clean": 4.84, "with_it": 3.8}, "d_band_centre_of_the_bonded_atoms_when_clean_eV": -0.2, "largest_move_of_a_slab_atom_Å": 0.2, "wavenumbers_cm-1": "49i 39i 35 51 63 73 82 98 116 123 137 144 159 180 195 211 225 234 271 288 321 353 358 362 379 418 502 551 562 571 597 613 667 685 717 730 751 761 769 794 797 814 824 835 841 848 852 895 917 918 970 977 992 1006 1019 1030 1031 1034 1042 1058 1077 1087 1089 1132 1137 1179 1180 1194 1240 1270 1277 1288 1297 1317 1340 1341 1350 1358 1365 1365 1375 1379 1410 1420 1426 1435 1437 1444 1453 1459 2382 2519 2634 2809 2921 2945 2946 2947 3005 3015 3017 3021 3078 3105 3118 3123 3135 3143"}}, "notes": ["Whatever has over nine atoms other than H is in a wider cell than the rest. Each energy is taken against its own cell's clean slab."], "doubts": ["Some of these results are doubtful; see the notes after them."], "notes_on_the_results": {"doubts": ["MoH2(EtCp)2* has a ring that lies on the slab, and holds its Mo by only one carbon, so it's well on the way to splitting."]}, "run_times": ["a search for a fragment's poses with the learned potential PET-MAD (135 atoms): 2,221 s on 16 vCPUs (Intel Xeon).", "a search for a step's saddles with the learned potential PET-MAD (136 atoms): 5,912 s on 16 vCPUs (AMD EPYC).", "rev-vdW-DF2 search for a saddle and its ends in our DFT code, with the learned potential PET-MAD choosing the steps (136 atoms): 23,764 s on 16 vCPUs (Intel Xeon).", "rev-vdW-DF2 relaxation of a slab in our DFT code (100 atoms): 112 s on 16 vCPUs (AMD EPYC).", "rev-vdW-DF2 single point on a slab in our DFT code, with a search for lower electronic states, 2 runs (100 atoms): 64 to 610 s each on 16 vCPUs (AMD EPYC).", "r²SCAN+rVV10 single point on a slab in our DFT code, with a search for lower electronic states, 2 runs (100 to 136 atoms): 253 to 376 s each on 16 vCPUs (AMD EPYC).", "optB88-vdW single point on a slab in our DFT code, with a search for lower electronic states, 2 runs (100 to 136 atoms): 78 to 121 s each on 16 vCPUs (AMD EPYC).", "RPBE single point on a slab in our DFT code, with a search for lower electronic states, 2 runs (100 to 136 atoms): 63 to 195 s each on 16 vCPUs (AMD EPYC, Intel Xeon).", "searches for saddles and their ends with a learned potential, and not DFT (136 atoms): 28 s on one shared H100.", "rev-vdW-DF2 relaxation of a held top in our DFT code, with the learned potential PET-MAD choosing the steps (136 atoms): 684 s on 16 vCPUs (Intel Xeon).", "a run of our DFT code that needed more memory (136 atoms): 596 s on 16 vCPUs (AMD EPYC).", "rev-vdW-DF2 single point on a slab in our DFT code, with a search for lower electronic states (136 atoms): 367 s on 32 vCPUs (AMD EPYC).", "rev-vdW-DF2 force constants of an adsorbate by finite differences in our DFT code, 6 runs (136 atoms): 1,448 to 2,229 s each on 16 vCPUs (AMD EPYC, Intel Xeon)."]}